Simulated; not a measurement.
{"formula": "Ca2CuP", "space_group": "P2_1/m", "property": "Bader charges", "method": {"name": "r²SCAN, with Bader's analysis of the density", "program": "our DFT code", "known_error": "In our tests on over 100 crystals, our DFT code's and VASP's mean charges of an element differed by 0.01 e in the median, and by about 0.3 e at most, in perchlorates, where our DFT code's match a calculation with all the electrons."}, "notes": ["A Bader charge is not an oxidation state: in a salt it's usually smaller, and in an alloy it also counts how the atoms share the space.", "Our own script averages the atoms' charges, and gives any maximum of the density on a bond between two like atoms of a non-metal or metalloid to those atoms."], "caution": "The crystal's structure or ground state is in some doubt; see the notes after the results.", "values": {"mean_charges_e": {"Ca": 1.36, "Cu": -0.96, "P": -1.75}, "mean_basin_volumes_Å3": {"Ca": 14.8, "Cu": 26.8, "P": 32.5}}, "structure": {"cell": {"a": 5.857, "b": 4.078, "c": 7.903, "beta": 109.89}, "sites": [["Ca", "2e", 0.2106, 0.25, 0.4188], ["Ca", "2e", 0.2224, 0.25, 0.9382], ["Cu", "2e", 0.6178, 0.25, 0.7753], ["P", "2e", 0.6465, 0.25, 0.2892]], "relaxed_in": "r²SCAN", "starting_structure": "a calculated one from the Alexandria database"}, "ground_state": {"method": "r²SCAN", "program": "our DFT code", "energy_above_hull_meV_per_atom": 106, "magnetic_order": "none"}, "notes_on_the_results": {"notes": ["The remaining notes are on the crystal's structure and ground state.", "In r²SCAN, a gap as narrow as this crystal's is often half the real one, or less."]}, "run_times": {"this_property": ["Our DFT code, r²SCAN single point with Bader charges (8 atoms, 240 k-points): 23 s on 4 vCPUs (Intel Xeon)."]}}